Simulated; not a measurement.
{"formula": "Zn5TeSe4", "space_group": "I-4m2", "property": "point defect", "of": {"defect": "interstitial H"}, "method": {"name": "DD-RSH-CAM supercell at one k-point, with the atoms held where r²SCAN left them after a search in PBEsol, and corrected for its size", "program": "VASP 6.6.1, with our DFT code for the band gap and the permittivities, and pydefect 0.10.1 for the correction", "known_error": "Hydrogen's levels were 0.13 eV from measured ones on average in eight semiconductors."}, "notes": ["Charges from +1 to −1 were calculated, in a supercell of 90 atoms whose images lie 12.2 Å apart. There, at one mean-value k-point, away from Γ, VASP relaxed 13 defect structures with PBEsol, and then, with r²SCAN, the best at each charge that the defect held. A relaxation stops, often at its first step in the second functional, once it is predicted to gain under 4 meV more in the first or 8 meV in the second, and that gain is counted. One that runs out of steps may have up to 50 meV left. The size correction (after Kumagai and Oba) uses a static permittivity of 9.7 to 9.8 by axis.", "VASP then ran DD-RSH-CAM on four of the defect's structures and on the perfect cell, with the atoms held. Those are the states that were stable in r²SCAN or might become so, and the hybrid hasn't tested any other charge. The valence-band top is the perfect cell's highest level, moved by r²SCAN's step from its k-point to the true top, and the gap of 2.6 eV is DD-RSH-CAM's by our DFT code. These values leave out spin–orbit coupling, which narrows the ground state's gap by 0.21 eV. DD-RSH-CAM's share of exact exchange falls from 100% at short range to 15% at long range, which is the inverse of the crystal's electronic permittivity, and is half way between at 0.4 Å.", "Only its likeliest places were calculated, so a lower one may have been missed. Only the nearest neighbours are listed, so longer bonds may be left out.", "The remaining notes are on the crystal's structure and ground state.", "The gap in r²SCAN is typically 20 to 30% too narrow, by our tests.", "With spin–orbit coupling a gap in r²SCAN is usually too narrow, so it needn't be nearer the real one than the gap without."], "values": {"host_band_gap_eV": 2.61, "stable_charges": [1, -1], "transition_levels": [{"charges": "+1/-1", "above_valence_band_eV": 1.63, "below_conduction_band_eV": 0.98}]}, "structure": {"cell": {"a": 4.078, "c": 28.681}, "sites": [["Zn", "2a", 0, 0, 0], ["Zn", "4e", 0, 0, 0.1937], ["Zn", "4e", 0, 0, 0.4033], ["Te", "2c", 0, 0.5, 0.25], ["Se", "4f", 0, 0.5, 0.0483], ["Se", "4f", 0, 0.5, 0.6451]], "relaxed_in": "r²SCAN", "starting_structure": "a calculated one from the Materials Project"}, "ground_state": {"method": "r²SCAN", "program": "our DFT code", "energy_above_hull_meV_per_atom": 15, "magnetic_order": "none"}, "notes_on_the_results": {"notes": ["As the Fermi level rises through the gap, the defect's charge goes from +1 to −1. (+1/−1) lies 1.63 eV above the valence-band top and 0.98 eV below the conduction-band bottom. It takes more than one electron at once (negative U), and there the charge 0 lies 0.55 eV higher.", "Counting from the valence-band top, the study from r²SCAN's energies, in HSE06's gap of 2.1 eV, has (+1/−1) at 1.25 eV. That puts (+1/−1) 0.82 eV below HSE06's conduction-band bottom.", "At a charge of +1, it has 1 Te at 1.71 Å and 1 Zn at 1.97 Å. At a charge of −1, it has 2 Zn at 1.74 Å."]}, "run_times": {"this_property": ["Our DFT code, r²SCAN DFPT permittivity and Born charges with their ground state (10 atoms, 81 k-points, 392-point k-mesh for the density and further k-points of its own for the field's response): 61 s on 16 vCPUs (AMD EPYC).", "Our DFT code, RPA@r²SCAN dielectric matrix at one q-point with its ground state (10 atoms, 9 k-points, 995 empty bands, 150 eV screening cutoff): 37 s on 16 vCPUs (AMD EPYC).", "Our DFT code, DD-RSH-CAM single point (10 atoms, 49 k-points): 28 s on 16 vCPUs (AMD EPYC 9R45).", "Our DFT code, r²SCAN single point (10 atoms, 49 k-points): 7 s on 4 vCPUs (Intel Xeon 6975P-C).", "Our DFT code, HSE06 single point (10 atoms, 49 k-points): 40 s on 16 vCPUs (Intel Xeon).", "Our DFT code, r²SCAN single point with band energies (10 atoms, 81 k-points, bands at 4 k-points): 9 s on 4 vCPUs (Intel Xeon 6975P-C).", "Our DFT code, r²SCAN DFPT Γ-point phonons, permittivity and Born charges with their ground state (10 atoms, 81 k-points, 392-point k-mesh for the density and further k-points of its own for the field's response): 68 s on 16 vCPUs (AMD EPYC).", "pydefect, finite-size charge corrections, 19 runs: 1 to 6 s each on 4 vCPUs, summing to 50 s.", "Its runs, timed or not, include those on the perfect crystal, and the semilocal search for the defect's structures."]}}